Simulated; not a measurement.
{"formula": "Ga2V4O9", "space_group": "C2/c", "property": "vacancy", "of": {"defect": "Ga vacancy", "charge": 0}, "method": {"name": "r²SCAN+U (U = 1 eV on V) supercell, relaxed in a fixed cell", "program": "dft", "known_error": ""}, "notes": ["Only the neutral defect was calculated, though in a crystal with a gap a charged one may cost less.", "The remaining notes are on the crystal's structure and ground state.", "In our tests on oxides, the gap in r²SCAN with a U missed measured ones by 0.5 eV on average, and was about as often too wide as too narrow.", "r²SCAN+U can choose the wrong magnetic order, or give one to a crystal that really has none.", "With a U, an order of the d orbitals can distort a crystal far more than it really does."], "structure": {"cell": {"a": 8.75, "b": 5.021, "c": 13.68, "beta": 90.66}, "sites": [["Ga", "8f", 0.0005, 0.0048, 0.1468], ["V", "8f", 0.1652, 0.4918, 0.8135], ["V", "8f", 0.1646, 0.4995, 0.517], ["O", "4e", 0, 0.3004, 0.25], ["O", "8f", 0.0105, 0.3384, 0.9156], ["O", "8f", 0.1514, 0.1473, 0.7529], ["O", "8f", 0.1656, 0.2014, 0.4157], ["O", "8f", 0.179, 0.1506, 0.0842]], "relaxed_in": "r²SCAN+U (U = 1 eV on V)", "starting_structure": "a calculated one from the Alexandria database"}, "values": {"formation_energy_with_its_atom_put_in_its_element_eV": null, "element_as": null, "change_of_net_moment_muB": null}, "ground_state": {"method": "r²SCAN+U", "program": "dft", "energy_above_hull_meV_per_atom": 34, "magnetic_order": "antiferromagnetic"}, "notes_on_the_results": {"notes": ["Its energy isn't settled. It changes how the orbitals are filled over 5.0 Å away, so the supercell has left the crystal's state. In a supercell of 120 atoms that repeats every 10.0 Å, the calculation gave 2.81 eV for the vacancy, against α-Ga (space group Cmce). The vacancy is set against the supercell relaxed without it, which lies 0.07 eV under the undistorted crystal. The cell's net moment changed by 1.00 μB. A lone vacancy's energy in this crystal may be very different, so nothing here counts as a value. A learned potential (PET-OMat) gave DFT its first guess. Four further starting structures for DFT had a new bond between two of the vacancy's anions, or one anion moved into the empty site. Those gave no clearly lower form.", "The remaining notes are on the crystal's structure and ground state.", "The crystal's relaxation began in space group P-3c1 with 30 atoms in the primitive cell, and didn't keep that symmetry.", "Against the structure on which the magnetic orders were first compared, the lowest one's relaxation shifts atoms by up to 0.05 Å."]}, "run_times": {"this_property": ["The learned potential PET-OMat, relaxations of a supercell with a vacancy (119 atoms, 1 defect position): 92 s on 16 vCPUs (AMD EPYC).", "r²SCAN+U relaxation in a fixed cell, 19 runs (9 k-points, spin-polarised): from 6.2 min (120 atoms, 7 steps) to 1.8 h (119 atoms, 51 steps) on 16 vCPUs (Intel Xeon), summing to 12 h.", "r²SCAN+U single point, 5 runs (spin-polarised): from 19 s (60 atoms, 18 k-points) to 15 min (120 atoms, 36 k-points) on 16 vCPUs (Intel Xeon), summing to 37 min.", "Together these used 201 vCPU-hours.", "Its runs, timed or not, include those on the perfect crystal, but not any shared ones behind its element's energy."]}}